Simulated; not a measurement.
{"formula": "InNbO4", "space_group": "P2/c", "property": "thermal expansion", "method": {"name": "the quasi-harmonic approximation to first order (Grüneisen's relation), by finite displacements in r²SCAN", "program": "The DFT code for the forces and stresses, with our own scripts for the phonons and their sums", "known_error": "In our test of r²SCAN on 31 insulators without moments, mostly simple and all bonded in three dimensions, the mean coefficient near 300 K was typically 9% from the measured one, and nine in ten were within 20%, while the seven whose axes were compared, all uniaxial, were typically 1 × 10⁻⁶/K off along an axis and 4 at worst, which a crystal that expands more may exceed."}, "notes": ["The phonons are frozen waves at 2 special wavevectors, in supercells of up to 48 atoms, with the crystal pulled and pushed by up to 0.8%.", "The modes and the stiffness are kept as at 0 K, so above 300 K a real crystal's coefficient usually rises further than these do.", "The full quasi-harmonic approximation, which lets the crystal soften as it swells and here, as a simplification, takes each frequency as a straight line in the strain, tends to overshoot in insulators.", "The listed modes are at the volume of 0 K, and their Grüneisen parameters are for pressure from all sides. A single mode's is less sure than a group's, above all at a low frequency.", "Left out are defects, melting and other changes of phase, and any anharmonicity beyond the modes' shift with strain.", "A mean coefficient is over the directions, and at one temperature unless a range is named. The bulk moduli are Reuss's bound. Those at 0 and 300 K are the static lattice's at those temperatures' volumes, so they have only the softening that comes from swelling. The modes are grouped by frequency, and their Grüneisen parameters are weighted by heat capacity. Those, the thermal pressures and any compliances are at the volume of 0 K with zero-point motion, and the mean coefficient is the thermal pressure over three times the modulus there.", "Wavevectors q are in the reciprocal axes of the conventional cell.", "The remaining notes are on the crystal's structure and ground state.", "In a wide-gap oxide of Ti, V, Nb, Ta, Mo or W, the gap in r²SCAN is typically 0 to 15% below the measured edge of absorption, by our tests."], "caution": "Some of these results are doubtful; see the notes after them.", "values": {"mean_linear_expansion_at_300_K_1e-6_per_K": 4.4, "expansion_by_axis_at_300_K_1e-6_per_K": {"a": 5.3, "b": 3.7, "c": 4.3}, "principal_expansions_at_300_K_1e-6_per_K": [2.4, 3.7, 7.0], "mean_linear_expansion_by_temperature_1e-6_per_K": {"100 K": 1.3, "200 K": 3.2, "300 K": 4.4, "400 K": 5.1, "500 K": 5.4, "700 K": 5.8, "1000 K": 6.0, "1300 K": 6.1}, "mean_linear_expansion_from_300_to_1000_K_1e-6_per_K": 5.6, "fully_quasi_harmonic_expansion_at_300_K_1e-6_per_K": 4.4, "mean_gruneisen_parameter_at_300_K": 0.9, "mean_frequency_by_third_of_the_modes_cm-1": {"lowest": 155, "middle": 330, "highest": 604}, "gruneisen_parameter_by_third_of_the_modes": {"lowest": 0.6, "middle": 0.9, "highest": 1.5}, "part_of_mean_expansion_by_third_of_the_modes_1e-6_per_K": {"lowest": 1.2, "middle": 1.5, "highest": 1.7}, "thermal_pressure_at_300_K_MPa_per_K": 2.3, "zero_point_swelling_percent_of_volume": 0.58, "volume_at_300_K_Å3_per_atom": 12.19, "density_at_300_K_g_per_cm3": 6.17, "static_bulk_modulus_GPa": 182, "bulk_modulus_at_0_K_GPa": 178, "bulk_modulus_at_300_K_GPa": 177, "heat_capacity_at_constant_pressure_at_300_K_J_per_K_mol_atoms": 19.1, "specific_heat_at_300_K_J_per_g_K": 0.421, "calculated_wavevectors": [{"at": "q = (0, 1/4, 1/4)", "percent_of_zone": 50.0, "modes_as_cm-1_and_gruneisen_parameter": [[67, 0.7], [78, 0.7], [112, 0.8], [122, 0.5], [140, 1.3], [147, 1.3], [151, -0.1], [174, 0.95], [190, 0.94], [196, -0.58], [224, 1.04], [229, 0.7], [249, 0.41], [252, 0.16], [283, 0.37], [301, 0.45], [309, 0.51], [315, 0.76], [326, 0.62], [359, 0.56], [363, 1.08], [387, 1.79], [401, 1.55], [438, 1.61], [454, 1.97], [464, 1.44], [495, 1.34], [499, 1.81], [545, 1.77], [578, 1.67], [623, 1.67], [632, 1.55], [690, 1.36], [711, 1.12], [788, 1.03], [796, 1.09]]}, {"at": "q = (1/2, 1/4, −1/4)", "percent_of_zone": 50.0, "modes_as_cm-1_and_gruneisen_parameter": [[89, 0.4], [94, -0.2], [116, 1.1], [121, 0.8], [132, 0.7], [141, 0.9], [159, 0.7], [180, 0.46], [198, 0.54], [211, -0.54], [226, 0.54], [231, 0.72], [249, 0.55], [255, 0.82], [273, -0.06], [290, 0.54], [293, 0.61], [317, 0.57], [328, 1.27], [338, 0.73], [378, 1.31], [387, 1.75], [407, 2.03], [426, 1.72], [451, 1.5], [463, 1.48], [472, 1.75], [502, 1.29], [553, 1.77], [565, 1.74], [607, 1.48], [623, 1.52], [669, 1.4], [751, 1.06], [781, 1.11], [794, 1.13]]}]}, "measured": ["The measured bulk modulus is 179 GPa, at room temperature, by x-ray diffraction under pressure, on a powder (Garg et al., Inorganic Chemistry, 2017).", "Measured: bulk modulus 179 GPa (wolframite).", "Measured: volume 11.96 Å³/atom (diffraction)."], "structure": {"cell": {"a": 4.858, "b": 5.798, "c": 5.153, "beta": 91.02}, "sites": [["In", "2e", 0, 0.1811, 0.25], ["Nb", "2f", 0.5, 0.6782, 0.25], ["O", "4g", 0.2403, 0.1188, 0.5985], ["O", "4g", 0.2851, 0.3974, 0.0615]], "relaxed_in": "r²SCAN", "starting_structure": "a measured one from the Crystallography Open Database"}, "ground_state": {"method": "r²SCAN", "program": "dft", "energy_above_hull_meV_per_atom": 0, "magnetic_order": "none"}, "notes_on_the_results": {"notes": ["As a check, a set that samples the zone more coarsely (4 special wavevectors, in supercells of up to 24 atoms) gives a mean coefficient of 4.5 × 10⁻⁶/K and a mean Grüneisen parameter of 0.92, both at 300 K. In one direction the two sets' coefficients differ by up to 0.8 × 10⁻⁶/K. Both sets were chosen from the lattice alone, since none of the learned potentials could guide the choice.", "In the coarser set of wavevectors, the Grüneisen parameters of the groups of modes differ by up to 0.03, and their mean frequencies by up to 2%.", "Modes with a negative Grüneisen parameter cancel 3% of what the rest adds to the mean coefficient. In the coarser set that share is 7%.", "In so low a symmetry the expansion's principal directions needn't be the cell's axes. That of the lowest coefficient lies at 52° to a, 90° to b and 39° to c, and that of the highest at 38° to a, 90° to b and 51° to c. At the rate that holds at 300 K, β changes by +0.26° for each 1000 K.", "In DFT the crystal has no imaginary mode at the wavevectors that were calculated for these numbers, at the volume that it has at rest. But in the learned potentials PET-OMAD, PET-MAD and PET-OMat, which relax the structure in place of DFT, the crystal has imaginary modes of 44i, 45i and 42i cm⁻¹ at rest or under a slight strain. None of the distortions that DFT tried, which a separate search in learned potentials chose and which were frozen in with nothing relaxed, lowers its energy by as much as 0.3 meV per atom. If it has a very soft mode after all, so few wavevectors miss what that adds.", "A separate calculation of its harmonic spectrum, by frozen waves, found no imaginary mode at its own wavevectors."]}, "run_times": {"this_property": ["The learned potential PET-OMAD, relaxation, and quasi-harmonic phonons in supercells (12-atom unit cell): 2.7 min on 4 vCPUs (AMD EPYC).", "The learned potential PET-MAD, relaxation, and quasi-harmonic phonons in supercells (12-atom unit cell): 3.2 min on 4 vCPUs (AMD EPYC).", "The learned potential PET-OMat, relaxation, and quasi-harmonic phonons in supercells (12-atom unit cell): 2.4 min on 4 vCPUs (AMD EPYC).", "The learned potential PET-MAD, search for soft phonons and shears in small supercells, with nothing relaxed (12-atom unit cell, 8 irreducible q-points): 40 s on 4 vCPUs (AMD EPYC).", "The learned potential PET-OMat, search for soft phonons and shears in small supercells, with nothing relaxed (12-atom unit cell, 8 irreducible q-points): 32 s on 4 vCPUs (AMD EPYC).", "r²SCAN single point, 2 runs (24 atoms, 128 k-points): 8 to 9 s each on 16 vCPUs (AMD EPYC).", "r²SCAN single point, 25 runs (12 atoms, 144 k-points): 6 to 10 s each on 4 vCPUs (AMD EPYC), summing to 3.0 min.", "r²SCAN single point, 293 runs: from 4 s (12 atoms, 256 k-points) to 67 s (48 atoms, 3×3×3 k-mesh) on 16 vCPUs, summing to 2.1 h.", "r²SCAN single point, 319 runs: from 9 s (12 atoms, 144 k-points) to 58 s (24 atoms, 36 k-points) on 4 vCPUs, summing to 2.8 h.", "Together these used 45 vCPU-hours."]}}